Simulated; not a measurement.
{"formula": "CaMn2AsN", "space_group": "Cmcm", "property": "refractive index and optical absorption", "method": {"name": "r²SCAN by independent particles, moved to HSE06's gap, without excitons, local fields, phonons or spin–orbit coupling", "program": "dft", "known_error": "We have no test on magnets, and in our tests on 54 other crystals with direct gaps over 1.2 eV, it missed the refractive index measured below the gap by 3% on average."}, "notes": ["The onsets share the error of HSE06's gap. In our tests on 44 magnetic insulators of 3d metals, HSE06 missed the measured gap, mostly an edge of absorption, by 0.7 eV on average, and was usually too wide.", "Coordinates of k are in the reciprocal axes of the conventional cell.", "The remaining notes are on the crystal's structure and ground state.", "r²SCAN can choose the wrong magnetic order, or give one to a crystal that really has none."], "caution": "Some of these results are doubtful; see the notes after them.", "values": {"refractive_index_at_long_wavelengths": 3.37, "electronic_permittivity": 11.4, "refractive_index_at_589_nm": 4.16, "refractive_index_at_589_nm_by_polarisation": {"along a": 4.17, "along b": 4.21, "along c": 4.09}, "birefringence_at_long_wavelengths": 0.358, "birefringence_at_589_nm": 0.119, "abbe_number": null, "onset_of_direct_absorption_at_1_per_μm_eV": 1.58, "onset_above_band_gap_eV": 0.11, "onset_of_direct_absorption_at_10_per_μm_eV": 2.25, "direct_absorption_at_589_nm_per_μm": 8.2, "efficiency_of_an_ideal_solar_cell_0.5_μm_thick_by_direct_absorption_percent": 28.1}, "structure": {"cell": {"a": 3.763, "b": 11.662, "c": 7.257}, "sites": [["Ca", "4c", 0, 0.4666, 0.25], ["Mn", "8f", 0, 0.1573, 0.0527], ["As", "4c", 0, 0.7368, 0.25], ["N", "4a", 0, 0, 0]], "relaxed_in": "r²SCAN", "starting_structure": "a calculated one, made by putting other elements into a structure from the Materials Project or the Crystallography Open Database and relaxing it with the learned potential PET-OMat"}, "ground_state": {"method": "r²SCAN", "program": "dft", "energy_above_hull_meV_per_atom": 5, "magnetic_order": "antiferromagnetic"}, "notes_on_the_results": {"notes": ["Every transition is moved up by 0.94 eV, which makes the least direct gap 1.58 eV, as in HSE06. The band gap in HSE06 is 1.47 eV, and without phonons nothing is absorbed between the two.", "The transition across r²SCAN's least direct gap, at a point near k = (0, 0.68, 0), is weak: its Kane energy 2|p|²/m is 0.38 eV, as a mean over polarisations (0.00 along a, 0.00 along b and 1.1 along c). The first transition at that point whose mean Kane energy is 1 eV or more lies 1.78 eV higher.", "Some polarisation reaches 1 per μm at 1.58 eV, and at 1.84 eV all of them do, a spread of 0.26 eV. By axis, it is first reached at 1.74 eV along a, 1.84 eV along b and 1.58 eV along c.", "Up to 9 eV, the mean ε₂, smoothed by 0.1 eV, has peaks of 20 at 2.6 eV and 12 at 4.2 eV.", "Light of 589 nm lies above the direct gap, so the index there is the real part of a complex one, which we haven't tested and which can change fast with the wavelength. The mean index rises by 0.9982 from 656 to 486 nm, for an Abbe number of 3.2, which doesn't count, since the crystal absorbs at or near those wavelengths.", "Sunlight (AM1.5G) offers 30.1 mA/cm² above the band gap of 1.47 eV, of which a film 500 nm thick on a mirror, with no reflection at its front, absorbs 26.1 by direct transitions. With only the radiative loss of a perfect absorber with that gap, a film's efficiency would be 28.1%. That is as uncertain as the absorption near the edge.", "The shift exceeds the gap that it corrects, so the strength of the absorption near the edge is uncertain. Where that absorption is strong, the index is uncertain too, even at long wavelengths. In a magnet one shift for all transitions is crude, and those within an ion's own shell, which colour many such crystals, are missing.", "The remaining notes are on the crystal's structure and ground state.", "Without a U, the gap in r²SCAN of a compound with moments on an open d shell can be several times too narrow."]}, "run_times": {"this_property": ["HSE06 single point with band energies (10 atoms, 48 k-points, bands at 5 k-points, spin-polarised): 44 s on 16 vCPUs (AMD EPYC).", "r²SCAN single point with independent-particle optics (10 atoms, 240 k-points, 60-point k-mesh for the optics, 124 bands, k·p interpolation between the k-points, spin-polarised): 3.1 min on 4 vCPUs (AMD EPYC).", "r²SCAN single point with independent-particle optics (10 atoms, 240 k-points, 1 k-point for the optics, 44 empty bands, spin-polarised): 2.0 min on 4 vCPUs (AMD EPYC).", "Together these used 32 vCPU-minutes."]}}